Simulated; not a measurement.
{"formula": "Ca2CuIn3", "space_group": "Cm", "property": "relaxed structure and formation energy", "method": {"name": "r²SCAN", "program": "dft", "known_error": "On alloys and other crystals with few anions or none in our tests, it missed measured formation enthalpies by 0.05 eV per atom and volumes by 1.5% on average. Its competing phases and elements may have used any of our builds. Put on one zero, their energies agreed within 0.13 meV per atom in nine of ten, but about one magnetic run in fifty ended in another state."}, "notes": ["A learned potential took the relaxation's first steps, and DFT finished it. No distortion of lower symmetry was looked for, except any that an order of spins or orbitals brings, so the crystal may be unstable against one.", "The hull is built from a list of measured and predicted phases of these elements, in the same method. Most of those were relaxed by a learned potential and then loosely by DFT, which in a few left the potential's cell as it was.", "In our tests the cohesive energies of 22 transition metals missed by 0.4 eV per atom on average, and a compound carries its elements' errors in proportion.", "The states at the Fermi level are averaged over about 0.1 eV.", "A label such as Ca1 counts that element's sites, in the structure's order.", "The formation energy is relative to fcc Ca, fcc Cu and tetragonal In.", "Our list of phases has no other structure of this formula, so none was compared.", "The relaxed crystal is itself among the listed phases, one from the Materials Project."], "values": {"formation_energy_eV_per_atom": -0.458, "energy_above_hull_meV_per_atom": 39, "cohesive_energy_eV_per_atom": 3.0, "band_gap_eV": 0.0, "states_at_fermi_level_per_eV_per_atom": 0.42, "unenhanced_sommerfeld_coefficient_mJ_per_K2_per_mol_of_atoms": 0.98, "density_g_per_cm3": 5.47, "volume_Å3_per_atom": 24.7, "magnetic_order": "none", "dimensions_of_bonding": 3, "is_polar": true, "nearest_neighbours_Å": {"Cu–In": 2.66, "Ca–In": 3.24}, "neighbours": {"Ca1": "9 In at 3.24 to 3.50 Å, 3 Cu (1 at 3.42 and 2 at 3.51 Å) and 2 Ca at 3.81 and 3.87 Å", "Ca2": "9 In at 3.24 to 3.78 Å, 3 Cu (1 at 3.25 and 2 at 3.31 Å) and 2 Ca at 3.81 and 3.87 Å", "Cu": "4 In (2 at 2.66, 1 at 2.67 and 1 at 2.81 Å) and 6 Ca at 3.25 to 3.51 Å", "In1": "1 Cu at 2.81 Å, 3 In (2 at 2.90 and 1 at 3.00 Å) and 6 Ca at 3.24 to 3.50 Å", "In2": "1 Cu at 2.67 Å, 3 In (2 at 2.90 and 1 at 3.13 Å) and 6 Ca (5 at 3.24 to 3.37 and 1 at 3.78 Å)", "In3": "2 Cu at 2.66 Å (125° apart), 2 In at 3.00 and 3.13 Å and 6 Ca (1 at 3.28, 3 at 3.36 and 2 at 3.46 Å)"}, "lowest_mixture_of_other_formulas": [{"formula": "CaIn2", "space_group": "P6_3/mmc", "share_of_atoms": 0.6, "formation_energy_eV_per_atom": -0.594, "structure_is_from": "the Materials Project"}, {"formula": "CaCu5", "space_group": "P6/mmm", "share_of_atoms": 0.2, "formation_energy_eV_per_atom": -0.115, "structure_is_from": "the Materials Project"}, {"formula": "CaIn", "space_group": "I4/mmm", "share_of_atoms": 0.2, "formation_energy_eV_per_atom": -0.586, "structure_is_from": "the Materials Project"}], "energy_above_that_mixture_meV_per_atom": 39}, "structure": {"cell": {"a": 11.124, "b": 4.737, "c": 7.537, "beta": 131.74}, "sites": [["Ca", "2a", 0, 0, 0], ["Ca", "2a", 0.0902, 0, 0.5846], ["Cu", "2a", 0.3714, 0, 0.5608], ["In", "2a", 0.3797, 0, 0.1967], ["In", "2a", 0.6809, 0, 0.9619], ["In", "2a", 0.7244, 0, 0.4172]], "relaxed_in": "r²SCAN", "before_relaxation": {"source": "a calculated one from the Materials Project", "space_group": "Cm", "cell": {"a": 11.266, "b": 4.771, "c": 7.579, "beta": 131.62}, "sites": [["Ca", "2a", 0, 0, 0], ["Ca", "2a", 0.0857, 0, 0.586], ["Cu", "2a", 0.3715, 0, 0.5711], ["In", "2a", 0.3819, 0, 0.1946], ["In", "2a", 0.6833, 0, 0.9723], ["In", "2a", 0.7235, 0, 0.4217]]}}, "notes_on_the_results": {"notes": ["No lower state came from starting with parallel or opposed spins."]}, "run_times": {"relaxation_and_ground_state": ["The learned potential PET-MAD, first guess at the structure, which DFT may not use (6 atoms): 15 s on 4 vCPUs (Intel Xeon).", "r²SCAN single point, 7 runs (6 atoms): from 10 s (240 k-points, light settings) to 26 s (576 k-points) on 4 vCPUs (AMD EPYC), summing to 2.2 min.", "r²SCAN single point, 4 runs (12 atoms, spin-polarised, light settings): from 15 s (120 k-points) to 25 s (128 k-points) on 16 vCPUs (AMD EPYC), summing to 73 s.", "r²SCAN relaxation (6 atoms, 288 k-points, 5 steps): 15 s on 16 vCPUs (AMD EPYC).", "r²SCAN single point with band energies (6 atoms, 320 k-points, bands at 404 k-points): 23 s on 16 vCPUs (AMD EPYC).", "Together these used 39 vCPU-minutes."]}}